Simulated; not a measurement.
{"formula": "Co3NiPt4", "space_group": "I4/mmm", "property": "orbital make-up of the electronic states", "method": {"name": "r²SCAN, with Löwdin's projections of the states", "program": "our DFT code", "known_error": "In our tests on 61 crystals, our DFT code and VASP agreed within 0.05 eV on a centre and 1 point on a share nine times in ten, but another choice of orbitals often changes a share by 10 to 60% of itself, and typically moves a centre by 0.1 eV, or by 0.3 for an early metal's d and 0.7 for a metal's p."}, "notes": ["Our DFT code projects the states on free atoms' orbitals, made orthogonal by Löwdin's method, and our own script averages over energy, so counts and shares are approximate.", "A shell's centre is the mean energy of the middle 80% of its filled states, over all its element's atoms, and its marks are the means around their 10% and 90% points. Its count includes its share of the bonds, so a formally empty shell has one too.", "Energies are from the Fermi level, and states are counted down to −12 eV. A shell may have gaps between its marks, so its centre is a mean and needn't be a level. Weight in a distant band can pull a mark far out, and the centre too.", "Densities of states are of both spins, and are converged to about 5%, except beside narrow peaks and in dips. Those at the Fermi level are averaged over about 0.1 eV, so beside a steep edge they take in its tail.", "The rest of the states lies in shells that aren't named, such as most elements' outer s, or in no orbital, as between the atoms. Most metals' empty p shells aren't projected on, so their neighbours' counts and shares take in part of that weight.", "These states are calculated without spin–orbit coupling, which would split Pt 5d.", "The remaining notes are on the crystal's structure and ground state.", "r²SCAN can give a metal moments that are too large, or that the real one lacks, and can choose the wrong order."], "values": {"filled_shells": {"Co 3d": {"electrons_per_atom": 7.6, "centre_eV": -2.69, "lower_mark_eV": -5.1, "upper_mark_eV": -0.6}, "Ni 3d": {"electrons_per_atom": 8.7, "centre_eV": -2.06, "lower_mark_eV": -4.4, "upper_mark_eV": -0.7}, "Pt 5d": {"electrons_per_atom": 9.0, "centre_eV": -3.78, "lower_mark_eV": -6.1, "upper_mark_eV": -1.2}}, "states_at_the_fermi_level_per_eV_per_atom": 0.77, "mean_states_per_eV_per_atom_in_ranges_from_the_fermi_level": {"−1.5 to 0 eV": 1.34, "−0.3 to 0 eV": 0.89, "0 to 0.3 eV": 0.69, "0 to 1.5 eV": 0.82}, "shares_at_the_fermi_level_percent": {"Co 3d": 47, "Pt 5d": 23, "Ni 3d": 17, "the rest": 12}, "states_at_the_fermi_level_per_eV_per_atom_of_its_element": {"Co 3d": 0.97, "Ni 3d": 1.08, "Pt 5d": 0.36}}, "structure": {"cell": {"a": 3.811, "c": 14.669}, "sites": [["Co", "2a", 0, 0, 0], ["Co", "4e", 0, 0, 0.2512], ["Ni", "2b", 0, 0, 0.5], ["Pt", "8g", 0, 0.5, 0.1249]], "relaxed_in": "r²SCAN", "starting_structure": "a calculated one from the Alexandria database"}, "ground_state": {"method": "r²SCAN", "program": "our DFT code", "energy_above_hull_meV_per_atom": 0, "magnetic_order": "ferromagnetic"}, "notes_on_the_results": {"notes": ["Within 1.5 eV of the Fermi level the density of states, per eV and atom and averaged over about 0.1 eV, is highest (1.83) at −1.30 eV. Within 1.5 eV of the Fermi level it is lowest (0.52) at the upper end of that range."]}, "run_times": {"this_property": ["Our DFT code, r²SCAN single point with density of states (8 atoms, 10×10×10 k-mesh, 18×18×18 k-mesh for the density of states, spin-polarised): 73 s on 16 vCPUs (AMD EPYC)."]}}